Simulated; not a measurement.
{"material": "amorphous Hf₆₇Sc₃₃ oxide", "nominal_atomic_percent": {"Hf": 23.63, "O": 64.73, "Sc": 11.64}, "how_its_cells_were_made": "The learned potential PET-MAD-S 1.6 cooled 6 melts of about 102 atoms (starting temperature 4200 to 4500 K) at 94 to 280 K/ps, with its pressure corrected to DFT's, to 45% of their starting temperature, and then to 300 K in a few ps. VASP, in r²SCAN+rVV10 without spin, then relaxed each glass's atoms and volume at 0 K. Springs kept the hot anions from pairing. So fast a quench leaves more disorder than a real glass has, and the composition may really crystallise or unmix.", "cell": "Number 6 of 6. One cell's values scatter about the glass's.", "atoms_in_the_cell": {"Hf": 24, "O": 66, "Sc": 12}, "structure": {"method": "A learned potential's quench, last relaxed in r²SCAN+rVV10 by our DFT code.", "cubic_cell_side_angstrom": 10.684, "positions_angstrom": {"Hf": [[3.21, 10.51, 6.74], [5.19, 0.58, 2.33], [4.93, 8.72, 4.87], [0.35, 4.99, 7.75], [0.74, 1.07, 9.24], [0.63, 9.68, 1.15], [7.58, 9.63, 10.59], [1.35, 1.98, 2.28], [6.08, 6.6, 0.26], [6.79, 8.52, 7.66], [7.36, 9.06, 3.04], [5.43, 1.51, 9.72], [8.39, 4.06, 5.99], [3.69, 6.26, 2.24], [4.1, 9.19, 10.18], [5.89, 4.59, 8.6], [8.2, 1.57, 3.88], [5.85, 3.8, 1.9], [3.48, 6.67, 7.4], [9.55, 4.2, 2.54], [8.97, 7.03, 4.95], [9.21, 6.54, 9.95], [8.45, 1.57, 8.12], [2.89, 4.63, 10.27]], "O": [[7.37, 8.06, 1.18], [2.39, 9.09, 0.43], [7.44, 0.33, 2.12], [7.31, 10.59, 7.6], [1.06, 8.33, 2.89], [1.78, 2.53, 4.29], [4.54, 5.92, 9.53], [4.26, 0.05, 4.8], [10.12, 5.88, 3.64], [0.11, 8.19, 5.66], [6.64, 2.67, 8.46], [9.29, 3.3, 4.37], [4.1, 7.04, 4.14], [7.42, 0.88, 9.98], [7.79, 3.16, 2.05], [2.06, 5.8, 8.73], [2.01, 5.93, 3.35], [4.12, 4.22, 4.43], [9.27, 5.67, 1.12], [9.38, 10.26, 0.65], [10.6, 7.78, 0.41], [3.16, 8.28, 8.62], [5.98, 8.46, 9.56], [2.13, 6.25, 0.66], [4.24, 1.76, 6.51], [9.73, 0.72, 4.81], [3.11, 8.5, 5.99], [0.85, 0.12, 2.8], [5.29, 9.3, 2.91], [4.08, 0.21, 8.91], [7.63, 5.38, 4.53], [5.38, 2.12, 0.9], [8.41, 8.07, 6.65], [6.36, 4.54, 0.1], [0.76, 3.95, 1.94], [8.52, 8.67, 9.14], [5.4, 7.14, 6.68], [1.71, 3.25, 9.35], [4.2, 4.75, 7.23], [6.71, 4.79, 6.78], [5.81, 2.17, 3.54], [5.27, 9.63, 6.76], [4.44, 7.6, 0.89], [3.38, 1.42, 2.52], [1.28, 0.96, 0.47], [9.18, 8.61, 3.61], [9.7, 3.06, 7.24], [1.95, 1.25, 7.64], [5.75, 5.81, 2.28], [9.89, 2.0, 2.34], [7.57, 2.12, 5.9], [1.47, 3.62, 6.56], [0.69, 9.69, 9.23], [9.68, 1.95, 9.73], [9.71, 5.59, 6.33], [4.32, 3.23, 9.37], [9.85, 4.85, 9.28], [1.99, 6.09, 6.13], [1.53, 10.63, 5.6], [10.62, 7.14, 8.45], [10.07, 0.45, 7.56], [5.44, 10.41, 0.43], [6.78, 7.78, 4.52], [7.28, 6.25, 9.2], [7.07, 10.54, 4.55], [3.79, 4.36, 1.41]], "Sc": [[0.1, 9.8, 4.33], [5.72, 5.67, 5.16], [0.47, 1.7, 6.03], [3.86, 2.15, 4.42], [0.49, 6.54, 1.99], [10.07, 8.95, 7.65], [1.84, 7.52, 4.72], [8.74, 1.57, 0.8], [3.07, 3.0, 7.68], [6.12, 0.72, 6.08], [2.13, 4.51, 4.77], [1.49, 7.66, 9.74]]}}, "density": {"method": "The volume that VASP's r²SCAN+rVV10 gave after the learned potential's quench.", "known_error": "It was 4% from the measured density (root mean square) in 45 oxide glasses and dense films.", "g_per_cm3": 8.01}, "thermal_conductivity": {"method": "Calculated by the harmonic theory of Allen and Feldman, in r²SCAN+rVV10 without spin, by our plane-wave PAW DFT code. That relaxed the cell's atoms again at its volume, to 0.003 eV/Å, and found its force constants by perturbation theory, at 500 eV and Γ. They were interpolated to 4×4×4 wavevectors, with the long-ranged forces of the Born charges. A mode's diffusivity sums its couplings to the others by the heat flux, and we gave that sum's delta function a Gaussian's standard deviation of 1.1 meV, which is four spacings of the lower half of the modes. The modes have Bose–Einstein statistics, and the structure is frozen at every temperature. Anharmonicity, the long free paths of sound waves, any electrons' heat and a film's interfaces are left out.", "known_error": "It usually reads low, and it failed its check on films. For about 55 bulk oxide glasses at room temperature, it gave a median 0.8 of the measured value, and 0.65 to 1.1 for eight in ten. About a quarter of those were measured as diffusivities, which we multiplied by our own heat capacities. For 19 oxide and nitride films the median was 0.8 too, but that range was 0.5 to 1.6, and it predicted the changes between one laboratory's films no better than assuming none. In–Zn and In–Ga–Zn oxides read 0.45 to 0.75, and no oxide of Hf or Zr could be checked. Other temperatures are nearly unchecked, and the cold values can be much lower still, as Si₃N₄'s was at 100 K.", "cautions": ["Some of these results are doubtful; see the notes after them."], "at_300_k_w_per_m_k": 0.902, "along_x_y_and_z_at_300_k_w_per_m_k": [0.889, 0.966, 0.852], "by_temperature_w_per_m_k": {"100 K": 0.429, "150 K": 0.606, "200 K": 0.74, "250 K": 0.835, "300 K": 0.902, "400 K": 0.985, "500 K": 1.03, "600 K": 1.06}, "notes_on_the_results": {"cautions": ["In this cell, some interpolated modes away from Γ are imaginary, and are left out.", "In this cell, halving or doubling the Gaussian changes the value at 100 K by 13%."]}}, "dielectric_response": {"method": "Perturbation theory in r²SCAN+rVV10 by our DFT code, on a shifted 2×2×2 mesh, with the ions' part from the harmonic modes at Γ. One soft mode can dominate that part in a cell.", "known_error": "These weren't themselves checked against measurements. In 356 oxide cells both constants were a median 2% above those of a method in VASP, whose static constant erred by about 25% against measured oxides. That one was 1.6 to 1.8 times too high for five of nine films with much La or Zr, and only 0.4 to 0.6 of the four highest measured constants, those of Nb₂O₅, SrTa₂O₆, LaLuO₃ and a bismuth borate.", "electronic_dielectric_constant": 4.48, "static_dielectric_constant": 21.9, "mean_born_charges_e": {"Hf": 4.98, "O": -2.5, "Sc": 3.79}}, "notes_on_the_results": {"remarks": ["2 of the 6 melts showed Bragg peaks at first, and ended amorphous only when cooled again, faster."]}, "run_times": ["r²SCAN+rVV10 relaxation, perturbation theory with a field and Allen–Feldman sums in our DFT code (102 atoms): 757 s on 16 vCPUs (AMD EPYC)."]}